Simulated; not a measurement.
{"formula": "Mg4CdS5", "space_group": "I-4m2", "property": "self-trapping of a carrier as a small polaron", "of": {"carrier": "electron"}, "method": {"name": "r²SCAN supercell at one k-point, searched from several distortions in PBEsol, with the carrier's self-interaction avoided by taking its energy from an orbital of the distorted, neutral cell and its forces from a run with a twentieth of it, and corrected for the cell's size", "program": "VASP 6.6.1, with our DFT code for the permittivities, and pydefect 0.10.1 for the correction", "known_error": "In 34 cases in oxides and halides, of which only three were free holes, it agreed with measurement on whether a carrier traps itself."}, "notes": ["A starting distortion around a single atom was calculated for Mg and Cd, and for no other element.", "Only a few of the crystal's bonds and sites were distorted, so a trap elsewhere isn't ruled out.", "The remaining notes are on the crystal's structure and ground state.", "The gap in r²SCAN is typically 20 to 30% too narrow, by our tests."], "structure": {"cell": {"a": 4.037, "c": 28.479}, "sites": [["Mg", "4e", 0, 0, 0.2009], ["Mg", "4e", 0, 0, 0.3974], ["Cd", "2a", 0, 0, 0], ["S", "2c", 0, 0.5, 0.25], ["S", "4f", 0, 0.5, 0.054], ["S", "4f", 0, 0.5, 0.6518]], "relaxed_in": "r²SCAN", "starting_structure": "a calculated one, made by putting other elements into a structure from the Materials Project or the Crystallography Open Database and relaxing it with the learned potential PET-OMat"}, "values": {"trapping_energy_eV": 0.0}, "ground_state": {"method": "r²SCAN", "program": "our DFT code", "energy_above_hull_meV_per_atom": 27, "magnetic_order": "none"}, "notes_on_the_results": {"notes": ["The supercell has 90 atoms, and its images lie 12.1 Å apart. In that cell, at one mean-value k-point, away from Γ, VASP relaxed four starting distortions with PBEsol, in which none bound the electron, and then the likeliest of them with r²SCAN. In r²SCAN, at that k-point, the undistorted cell's lowest empty orbital is 61% on S, 28% on Cd and 11% on Mg, counting only what lies within spheres about the atoms, which would miss much of it if it is s-like.", "No self-trapped electron was found. Held on a single Cd (one with 4 S neighbours), it costs 0.49 eV more than a free electron at the conduction-band bottom, and is on the verge of spreading out. So the trapping energy is given as 0. A large polaron, wider than the cell, isn't ruled out.", "The remaining notes are on the crystal's structure and ground state.", "Another structure of this formula, one from Alexandria in space group P3m1, lies 6 meV per atom below the crystal."]}, "run_times": {"this_property": ["Our DFT code, r²SCAN single point (10 atoms, 49 k-points): 7 s on 4 vCPUs (AMD EPYC).", "Our DFT code, r²SCAN DFPT Γ-point phonons, permittivity and Born charges with their ground state (10 atoms, 49 k-points, further k-points of its own for the field's response): 24 s on 16 vCPUs (AMD EPYC).", "pydefect, finite-size charge corrections: 6 s on 4 vCPUs (AMD EPYC)."]}}